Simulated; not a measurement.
{"formula": "Ga3Al2", "space_group": "Fdd2", "property": "Bader charges", "method": {"name": "r²SCAN, with Bader's analysis of the density", "program": "our DFT code", "known_error": "In our tests on over 100 crystals, our DFT code's and VASP's mean charges of an element differed by 0.01 e in the median, and by about 0.3 e at most, in perchlorates, where our DFT code's match a calculation with all the electrons."}, "notes": ["Sites are numbered by element in the order of the structure's list, and are given only where an element's atoms differ by 0.05 e or more.", "A Bader charge is not an oxidation state: in a salt it's usually smaller, and in an alloy it also counts how the atoms share the space.", "Our own script averages the atoms' charges, and gives any maximum of the density on a bond between two like atoms of a non-metal or metalloid to those atoms.", "Electrons between the atoms, as in an electride, count as an atom's unless the density has a maximum there.", "The remaining notes are on the crystal's structure and ground state.", "Another structure of this formula, one from Alexandria in space group P1, lies 5 meV per atom below the crystal."], "structure": {"cell": {"a": 5.917, "b": 13.453, "c": 8.76}, "sites": [["Ga", "8a", 0, 0, 0], ["Ga", "16b", 0.055, 0.0992, 0.5985], ["Al", "16b", 0.0501, 0.3032, 0.5304]], "relaxed_in": "r²SCAN", "starting_structure": "a calculated one from the Alexandria database"}, "values": {"mean_charges_e": {"Ga": -0.51, "Al": 0.76}, "charges_of_unlike_sites_e": {"Ga1": -0.8, "Ga2": -0.36}, "mean_basin_volumes_Å3": {"Ga": 20.0, "Al": 13.5}}, "ground_state": {"method": "r²SCAN", "program": "our DFT code", "energy_above_hull_meV_per_atom": 121, "magnetic_order": "none"}, "run_times": {"this_property": ["Our DFT code, r²SCAN single point with Bader charges (10 atoms, 504 k-points): 30 s on 4 vCPUs (Intel Xeon)."]}}